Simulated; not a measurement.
{"formula": "ZnCr2S4", "space_group": "Fd-3m", "property": "the optical frequencies, with the atoms that move in each", "method": {"name": "lattice dynamics at Γ, starting from the crystal as relaxed in PBE+U (U = 2.8 eV on Cr)", "program": "our DFT code", "run_in": "PBE+U", "as_run": ["Our DFT code calculated the vibrations at Γ by perturbation theory in PBE+U, for the relaxed crystal, in its magnetic order."], "in_general": "The harmonic frequencies at the zone centre of the primitive cell are calculated in the ground state's own method and magnetic order, for a metal or an insulator. They leave out the longitudinal shift, anharmonicity and the rest of the zone, so they can't show that a crystal is stable. Against 15 or more crystals' measurements, r²SCAN's and HSE06's highest frequency was typically 2 or 3% off, more if soft. Our DFT code gives the force constants, or VASP the forces on displaced atoms, from which our own scripts take them. The scripts impose the crystal's symmetry and the acoustic sum rule, and find the modes."}, "notes": ["Our DFT code calculated the vibrations at Γ by perturbation theory in PBE+U, for the relaxed crystal, in its magnetic order."], "values": {"lowest_optical_vibration_at_Γ_in_cm⁻¹": 123, "highest_vibration_at_Γ_without_the_longitudinal_shift_in_cm⁻¹": 360}, "structure": {"origin_choice": 2, "cell": {"a": 10.108}, "sites": [["Zn", "8a", 0.125, 0.125, 0.125], ["Cr", "16d", 0.5, 0.5, 0.5], ["S", "32e", 0.2598, 0.2598, 0.2598]], "relaxed_in": "PBE+U (U = 2.8 eV on Cr)", "starting_structure": "a measured one from the Crystallography Open Database"}, "notes_on_the_results": {"notes": ["Optical vibrations at Γ in cm⁻¹, each with the element that has the largest share of its kinetic energy: 123 (×3, 55% Zn), 125 (×3, 88% Zn), 133 (×3, 56% Cr), 203 (×2, 72% Cr), 235 (×3, 100% S), 237 (×3, 47% Cr), 246 (×2, 100% S), 273 (×3, 94% S), 295 (70% Cr), 302 (×2, 72% S), 305 (×3, 56% S), 321 (×3, 94% S), 331 (×3, 53% Cr), 359 (100% S), 360 (×3, 58% S), 360 (70% S). In a polar crystal these are the transverse frequencies.", "Each element's frequency in cm⁻¹, if one of its atoms moved in every primitive cell, all in step, with the other atoms held, as a root mean square over sites and directions: Zn 153, Cr 256 and S 275. The root mean square of all the frequencies at Γ, with the three acoustic ones as zero, is 255 cm⁻¹."]}, "run_times": {"this_calculation": ["Our DFT code, PBE+U DFPT Γ-point phonons with their ground state (14 atoms, 5×5×5 k-mesh, spin-polarised): 95 s on 16 vCPUs (Intel Xeon)."]}}